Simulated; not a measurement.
{"formula": "CuAu2Ga2", "space_group": "Cmc2_1", "property": "optical response and colour of a metal", "method": {"name": "r²SCAN", "program": "dft", "known_error": "In our tests on 21 metals, its reflectance near 633 nm missed the measured one by 4 percentage points in the median, but by 19 to 28 in copper, TiN and AuAl₂, and in an earlier test by 38 in VN."}, "notes": ["The spectrum is that of independent particles, without local fields or spin–orbit coupling. The free electrons' damping isn't calculated, but taken as 0.1 eV. The transitions between bands are smeared by 0.1 eV, and their lifetimes, which would smooth peaks and dips, are left out.", "A reflectance is a flat surface's at normal incidence, and the colour is that of its mirror reflection in daylight. They and ε are means over polarisations. The film is free-standing and has that mean ε, and the sunlight is AM1.5G. The sphere is far smaller than the wavelength, and a value for a range is a mean over photon energy.", "r²SCAN puts the filled d bands of Cu and Au too high, so any transitions from them begin too low, in a true metal by some tenths of an eV.", "The lowest plasmon is taken as the first energy at which ε₁ rises through zero with an ε₂ under 2, or under 5 if that zero is sharp. The strongest peak of energy loss can lie far higher. Over 8 eV ε₁ often grazes zero, so the plasmon can be many eV wide, and another zero could have counted. Its energy hasn't been tested against measurement."], "structure": {"cell": {"a": 4.228, "b": 13.877, "c": 5.473}, "sites": [["Cu", "4a", 0, 0.0395, 0], ["Au", "4a", 0, 0.1488, 0.4305], ["Au", "4a", 0, 0.3621, 0.3226], ["Ga", "4a", 0, 0.2283, 0.9806], ["Ga", "4a", 0, 0.449, 0.7883]], "relaxed_in": "r²SCAN", "starting_structure": "a calculated one from the Alexandria database"}, "values": {"unscreened_plasma_energy_of_free_electrons_eV": 5.78, "least_unscreened_plasma_energy_over_polarisations_eV": 4.22, "polarisation_of_plasmon_and_onset": "along a", "lowest_plasmon_eV": 13.2, "interband_onset_eV": null, "reflectance_percent": {"450 nm": 64, "550 nm": 65, "633 nm": 68, "650 nm": 68}, "permittivity_at_633_nm": {"ε1": -12, "ε2": 23}, "interband_ε2": {"0.5 eV": 87, "0.75 eV": 74, "1 eV": 57, "1.25 eV": 39, "1.5 eV": 28, "2 eV": 22, "3 eV": 13, "5 eV": 4.9}, "plasmonic_quality_−ε1/ε2_at_633_nm": 0.51, "colour_CIELAB": {"L*": 85, "a*": 2, "b*": 1, "C*": 2}, "sunlight_absorbed_by_an_opaque_piece_percent": 28, "daylight_through_a_10_nm_film_percent": 19, "width_of_hyperbolic_range_eV": 0.0, "absorption_of_a_small_sphere_in_water_um2_per_um3": {"400 to 700 nm": 13, "700 to 1350 nm": 3.1}, "mean_interband_ε2_from_800_to_2500_nm": 56}, "ground_state": {"method": "r²SCAN", "program": "dft", "energy_above_hull_meV_per_atom": 49, "magnetic_order": "none"}, "notes_on_the_results": {"notes": ["The free electrons' plasma energy is 5.78 eV (7.4 along a, 4.2 along b and 5.2 along c). The plasmon is given for light polarised along a, where the crystal conducts best. With the transitions between bands, the lowest plasmon lies at 13.20 eV, where that polarisation's ε₁ rises through zero and ε₂, with the free electrons' part, is 1.4.", "For light polarised along a, the ε₂ of the transitions between bands is already over 1 at 0.3 eV, the lowest energy that is looked at, so no onset is given. A clear window, in which it stays under 1 just above the plasmon, is looked for only where the plasmon lies under 5 eV.", "At 633 nm, depending on the polarisation, it reflects 71% along a, 64% along b and 69% along c, a contrast of 8 points by the unrounded values.", "The absorption of a small sphere of it in water has no strong, clear peak between 0.5 and 5 eV, but rises to 106 μm² per μm³ by 5 eV. The sphere's plasmon needs ε₁ near −3.5 and a small ε₂."]}, "run_times": {"this_property": ["r²SCAN single point with independent-particle optics (10 atoms, 420 k-points, 210-point k-mesh for the optics, 134 bands, k·p interpolation between the k-points): 2.4 min on 4 vCPUs (AMD EPYC)."]}}